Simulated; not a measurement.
{"formula": "La2MnVO6", "space_group": "P2_1/c", "property": "surface energy and band edges", "of": {"face": "(1 0 -1)", "termination": "O, with O at 0.14 Å and O at 0.74 Å beneath it as cut"}, "method": {"name": "r²SCAN+U (U = 1.7 eV on Mn and 1 eV on V) on a slab", "program": "dft", "known_error": "Magnets with a gap are untested, and on ten faces of other crystals ionisation energies were on average 0.8 eV too low in r²SCAN and 0.4 eV off in HSE06, and up to 1.7 and 1.1 too low. No slab in those tests had a U."}, "notes": ["The slab was started in the crystal's magnetic order, and no other was tried at the face.", "The moments are sizes, for each element's outermost atoms, however deep those lie. Each is within a sphere whose radius is about 0.4 of its atom's shortest bond, so a change in that bond at the face changes the value by that alone.", "The cut breaks 13.4 La–O (2.39 to 2.69 Å), 4.5 Mn–O (2.16 Å) and 4.5 V–O (1.96 Å) bonds per nm², for the two new faces together.", "The slab is bare and stoichiometric. A learned potential (PET-OMat) chose its cut and starting positions, from which r²SCAN+U relaxed it, with its middle held. A reconstruction may have been missed.", "The remaining notes are on the crystal's structure and ground state.", "In our tests on oxides, the gap in r²SCAN with a U missed measured ones by 0.5 eV on average, and was about as often too wide as too narrow.", "r²SCAN+U can choose the wrong magnetic order, or give one to a crystal that really has none."], "caution": "Some of these results are doubtful; see the notes after them.", "structure": {"cell": {"a": 5.587, "b": 5.614, "c": 9.729, "beta": 125.02}, "sites": [["La", "4e", 0.256, 0.0417, 0.7486], ["Mn", "2a", 0, 0, 0], ["V", "2d", 0.5, 0, 0.5], ["O", "4e", 0.1749, 0.0206, 0.2599], ["O", "4e", 0.2614, 0.6968, 0.0437], ["O", "4e", 0.3537, 0.2246, 0.0467]], "relaxed_in": "r²SCAN+U (U = 1.7 eV on Mn and 1 eV on V)", "starting_structure": "a calculated one from the Materials Project", "slab": {"atoms": 60, "thickness_A": 16.8, "surface_cell": {"a": 5.61, "b": 7.97, "gamma": 90.0}}}, "values": {"surface_energy_J_per_m2": 1.16, "ionisation_energy_eV": 4.11, "electron_affinity_eV": 3.4, "gap_at_face_eV": 0.71, "tensile_surface_stress_averaged_over_directions_N_per_m": 0.3, "outer_atoms_move_out_from_slab_middle_A": {"O": -0.25}, "moment_within_spheres_of_topmost_atoms_μB": {"Mn": 4.03, "V": 0.81}, "their_moment_within_spheres_in_the_crystal_μB": {"Mn": 4.1, "V": 0.94}}, "ground_state": {"method": "r²SCAN+U", "program": "dft", "energy_above_hull_meV_per_atom": 0, "magnetic_order": "ferromagnetic", "kind_of_order_is_decided_in_this_method": false}, "notes_on_the_results": {"notes": ["Those differ slightly, which adds to the error of any difference between the runs, and can by itself fail a check.", "A calculation of the band edges in HSE06 failed, since the slab's spins changed in one of its runs.", "The surface stress isn't converged with thickness: a thinner slab gives 0.0 N/m.", "In the slab's middle, the orbitals that have a U started from the crystal's own filling. Near its faces they went on from a thinner slab's, which had started from that too. The free atoms were slightly shaken. Some or all of the outer V ions ended in another filling than the crystal's. The outer ions' other fillings weren't searched, and one may lie lower.", "The remaining notes are on the crystal's structure and ground state.", "The magnetic order is undecided, since the lowest states are too close to rank with confidence.", "The gap depends on the order: in r²SCAN+U and on the same k-points, another state, with opposed spins and no net moment, has a gap that is 0.09 eV wider."]}, "run_times": {"this_property": ["The learned potential PET-OMat, first guess at the structure, which DFT may not use (20 atoms): 21 s on 4 vCPUs (Intel Xeon).", "The learned potential PET-OMat, screening and relaxations of candidate slabs, 4 runs (at most 96 atoms): from 70 s (1 face) to 6.2 min (14 faces) on 16 vCPUs, summing to 11 min.", "r²SCAN+U relaxation in a fixed cell, 8 runs (spin-polarised): from 81 s (20 atoms, 144 k-points, 5 steps) to 5.2 min (40 atoms, 16 k-points, cell with vacuum, 9 steps) on 16 vCPUs (AMD EPYC), summing to 23 min.", "r²SCAN+U single point, 11 runs (spin-polarised): from 20 s (20 atoms, 144 k-points) to 3.4 min (60 atoms, 30 k-points, cell with vacuum) on 16 vCPUs (AMD EPYC), summing to 14 min.", "r²SCAN+U single point, with its SCF unconverged (60 atoms, 30 k-points, spin-polarised, cell with vacuum): 44 min on 16 vCPUs (AMD EPYC).", "r²SCAN+U single point, 2 runs (60 atoms, spin-polarised, cell with vacuum): 89 min (100 k-points) and 2.4 h (30 k-points) on 32 vCPUs.", "r²SCAN+U single point with band energies, 3 runs (spin-polarised): from 15 s (20 atoms, 72 k-points, bands at 1 k-point) to 6.3 min (60 atoms, 30 k-points, bands at 38 k-points, cell with vacuum) on 16 vCPUs (AMD EPYC), summing to 11 min.", "r²SCAN+U single point with band energies (20 atoms, 36 k-points, bands at 1 k-point, spin-polarised): 22 s on 4 vCPUs (AMD EPYC).", "HSE06 single point with band energies (20 atoms, 36 k-points, bands at 2 k-points, spin-polarised): 81 s on 16 vCPUs (AMD EPYC).", "HSE06 single point, 2 runs (40 atoms, 9 k-points, spin-polarised, cell with vacuum): 64 min to 2.8 h each on 16 vCPUs (AMD EPYC).", "Together these used 216 vCPU-hours.", "These runs were for 3 cuts of its faces together."]}}